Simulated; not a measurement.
{"formula": "RuP3", "space_group": "P-1", "property": "point defect", "of": {"defect": "interstitial H"}, "method": {"name": "HSE06 supercell at one k-point, with the atoms held where r²SCAN left them after a search in PBEsol, and corrected for its size", "program": "VASP 6.6.1, with our DFT code for the band gap and the permittivities, and pydefect 0.10.1 for the correction", "known_error": "Hydrogen's levels were 0.09 eV from measured ones on average in eight semiconductors."}, "notes": ["Charges from +1 to −3 were calculated, in a supercell of 64 atoms whose images lie 9.5 Å apart. There, at one mean-value k-point, away from Γ, VASP relaxed 20 defect structures with PBEsol, and then, with r²SCAN, the best at each charge that the defect held. A relaxation stops, often at its first step in the second functional, once it is predicted to gain under 4 meV more in the first or 8 meV in the second, and that gain is counted. One that runs out of steps may have up to 50 meV left. The size correction (after Kumagai and Oba) uses a static permittivity of 20 to 21 by axis.", "Only its likeliest places were calculated, so a lower one may have been missed. Only the nearest neighbours are listed, so longer bonds may be left out.", "The remaining notes are on the crystal's structure and ground state.", "The gap in r²SCAN is typically 20 to 30% too narrow, by our tests."], "caution": "Some of these results are doubtful; see the notes after them.", "structure": {"cell": {"a": 5.895, "b": 5.953, "c": 8.118, "alpha": 68.66, "beta": 70.26, "gamma": 72.78}, "sites": [["Ru", "2i", 0.2232, 0.3664, 0.0437], ["Ru", "2i", 0.2726, 0.0699, 0.6278], ["P", "2i", 0.1604, 0.7815, 0.3424], ["P", "2i", 0.1774, 0.6619, 0.7658], ["P", "2i", 0.1825, 0.0519, 0.9409], ["P", "2i", 0.3068, 0.4713, 0.5521], ["P", "2i", 0.3297, 0.0814, 0.3195], ["P", "2i", 0.3476, 0.6832, 0.0855]], "relaxed_in": "r²SCAN", "starting_structure": "a calculated one from the Materials Project"}, "values": {"host_band_gap_eV": 1.93, "stable_charges": [1, -1], "transition_levels": [{"charges": "+1/-1", "above_valence_band_eV": 1.64, "below_conduction_band_eV": 0.29}]}, "ground_state": {"method": "r²SCAN", "program": "our DFT code", "energy_above_hull_meV_per_atom": 0, "magnetic_order": "none"}, "notes_on_the_results": {"notes": ["VASP then ran HSE06 on four of the defect's structures and on the perfect cell, with the atoms held. Those are the states that were stable in r²SCAN or might become so, and the hybrid hasn't tested any other charge. The valence-band top is the perfect cell's highest level, moved by r²SCAN's step from its k-point to the true top, and the gap of 1.9 eV is HSE06's by our DFT code.", "As the Fermi level rises through the gap, the defect's charge goes from +1 to −1. (+1/−1) lies 1.64 eV above the valence-band top and 0.29 eV below the conduction-band bottom. It takes more than one electron at once (negative U), and there the charge 0 lies 0.27 eV higher by a hydrogen-like estimate.", "Counting from the valence-band top, the study from r²SCAN's energies, in the same gap, has (+1/−1) at 1.68 eV.", "At a charge of +1, it has 1 Ru at 1.58 Å. At a charge of −1, it has 1 P at 1.44 Å.", "At a charge of −2, HSE06 leaves a force of 0.8 eV/Å, net of any in the perfect cell, on an atom of a localised state that misses being stable by 0.13 eV, so that state might gain up to some tenths of an eV by relaxing."]}, "run_times": {"this_property": ["Our DFT code, r²SCAN single point (16 atoms, 48 k-points): 12 s on 4 vCPUs (AMD EPYC).", "Our DFT code, HSE06 single point with band energies (16 atoms, 75 k-points, bands at 5 k-points): 6.0 min on 16 vCPUs (AMD EPYC).", "Our DFT code, r²SCAN single point with band energies (16 atoms, 75 k-points, bands at 4 k-points): 7 s on 16 vCPUs (AMD EPYC).", "Our DFT code, r²SCAN DFPT Γ-point phonons, permittivity and Born charges with their ground state (16 atoms, 112 k-points, further k-points of its own for the field's response): 2.4 min on 16 vCPUs (AMD EPYC).", "pydefect, finite-size charge corrections, 25 runs: 2 to 3 s each on 4 vCPUs (AMD EPYC), summing to 53 s.", "Its runs, timed or not, include those on the perfect crystal, and the semilocal search for the defect's structures."]}}